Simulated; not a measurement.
{"formula": "Ga2AsP", "space_group": "I-42d", "property": "band gap under pressure", "method": {"name": "r²SCAN, from cells of slightly less and more volume with the shape and atoms relaxed, at 0 K", "program": "dft", "known_error": "In our tests of r²SCAN on nine mostly stiff crystals without moments, the gap's dE/d ln V was on average 1.0 eV from the measured one and its dE/dP 7 meV per GPa, though a soft crystal's error per GPa can be many times that."}, "notes": ["The remaining notes are on the crystal's structure and ground state.", "The gap in r²SCAN is typically 20 to 30% too narrow, by our tests."], "caution": "Some of these results are doubtful; see the notes after them.", "values": {"gap_slope_with_pressure_meV_per_GPa": null, "gap_slope_with_log_volume_eV": null, "least_direct_gap_slope_with_log_volume_eV": null, "hydrostatic_bulk_modulus_GPa": 80.0}, "structure": {"cell": {"a": 5.558, "c": 11.105}, "sites": [["Ga", "8d", 0.2621, 0.25, 0.125], ["As", "4a", 0, 0, 0], ["P", "4b", 0, 0, 0.5]], "relaxed_in": "r²SCAN", "starting_structure": "a calculated one from the Alexandria database"}, "ground_state": {"method": "r²SCAN", "program": "dft", "energy_above_hull_meV_per_atom": 3, "band_gap_eV": 1.65, "magnetic_order": "none"}, "notes_on_the_results": {"notes": ["With 2% less and more volume (steps of 0.02 in ln V), and the shape and atoms relaxed, the pressure changes by +1.67 and −1.53 GPa, which is a bulk modulus of 80.0 GPa. Each 1% of volume changes a by 0.34% and c by 0.33%.", "The r²SCAN gap changes by +78 meV when squeezed and by −170 meV when stretched. Those make no single slope. The squeezed side alone gives a dE/d ln V of −3.88 eV and the stretched side −8.49, and neither counts as a result.", "The least direct gap changes by +118 meV when squeezed and by −170 meV when stretched. Those make no single slope. The squeezed side alone gives a dE/d ln V of −5.89 eV and the stretched side −8.49, and neither counts as a result.", "The remaining notes are on the crystal's structure and ground state.", "An estimate puts this formula's other structure higher. It rests on a stored DFT result in the DFT code's r²SCAN+rVV10, shifted by a fit to the scale of the DFT code's r²SCAN. Only the shift depends on a structure that a learned potential relaxed."]}, "run_times": {"this_property": ["r²SCAN relaxation in a fixed cell, 5 runs (8 atoms, 245 k-points): from 10 s to 25 s (both of those: 1 step) on 4 vCPUs, summing to 72 s.", "r²SCAN single point with band energies, 3 runs (8 atoms, 75 k-points): from 8 s (bands at 41 k-points) to 15 s (bands at 40 k-points) on 4 vCPUs, summing to 36 s.", "Together these used 7.2 vCPU-minutes."]}}